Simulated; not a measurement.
{"material": "amorphous Si₇₆Al₁₃B₁₁ oxynitride with 44% N", "family": "silicate glasses and oxynitrides", "design": {"base": "Si", "second": "Al", "second_percent": 13, "third": "B", "third_percent": 11, "fourth": null, "fourth_percent": 0, "nitrogen": 44}, "nominal_atomic_percent": {"Al": 5.12, "B": 4.33, "N": 26.68, "O": 33.96, "Si": 29.91}, "method": "The learned potential PET-MAD-S 1.6 cooled 6 melts of about 100 atoms (starting temperature 3900 to 4500 K) at 110 to 120 K/ps, with its pressure corrected to DFT's, to 45% of their starting temperature, and then to 300 K in a few ps. r²SCAN+rVV10 then relaxed each glass's atoms and volume at 0 K. Springs kept the hot anions from pairing. So fast a quench leaves more disorder than a real glass has, and the composition may really crystallise or unmix. VASP then calculated the cells in r²SCAN+rVV10 at one k-point, without spin. A cell counts as relaxed if no force is over 0.15 eV/Å. A learned potential proposes how the ions follow a strain or a field, and directions in which it slides are pinned. That can leave one cell's modulus a fifth too high. The moduli are Voigt's averages, an upper bound. Neighbours are counted within 1.32 times the cation's usual distance to its three nearest anions, and their means are over the cations. The mean bond length averages each kind of bond's median. The formation energy is from the elements' crystals and molecules, whose runs had their own cutoff and k-meshes, with no correction. The electrons' responses are plain r²SCAN's. The spectrum is of independent electrons on a finer mesh, with the empty bands raised by HSE06's shift. Tauc's line is fitted where α is 30,000 to 200,000 per cm, and no gap is given where it ends well below the cells' lowest transitions. The index is at 633 nm, from ε∞ in a finite field, with that spectrum's dispersion.", "check_against_measurements": {"summary": "Against measurements on dense films and bulk glasses of oxides and oxynitrides, this method's mean error, and its root-mean-square error in a change, were: density 1% low and 5% (45 cases); Young's modulus 18% low and 21% (29 cases); index 1% high and 3% (34 cases); dielectric constant κ 3% low and 37% (76 cases); Tauc gap 13% low and 23% (31 cases, and 1 with no value). Over amorphous materials of all sorts, they were 1% high and 2% for 50 bond lengths, and 1% high and 13% for 53 coordination numbers. No formation energy or thermal conductivity was compared.", "properties": {"density": {"bar": "met", "least_change_taken_as_resolved": "12%"}, "Young's modulus": {"bar": "missed, with an error in a change of 21% (23% among films), against a bar of 11% and 64% for predicting no change", "least_change_taken_as_resolved": "26%"}, "refractive index": {"bar": "missed, with an error in a change of 4.1% among films, against a bar of 3.5% and 19% for predicting no change", "least_change_taken_as_resolved": "7%"}, "dielectric constant κ": {"bar": "missed, with an error in a change of 37% (45% among films), against a bar of 15% and 90% for predicting no change", "least_change_taken_as_resolved": "57%"}, "Tauc gap": {"bar": "missed, with an error in a change of 23%, against a bar of 9% and 39% for predicting no change", "least_change_taken_as_resolved": "26%"}, "mean bond length": {"bar": "missed, with an error in a change of 2.7% among films, against a bar of 2% and 22% for predicting no change", "least_change_taken_as_resolved": "4%"}, "mean coordination number": {"bar": "missed, with an error in a change of 13% (15% among films), against a bar of 10% and 69% for predicting no change", "least_change_taken_as_resolved": "17%"}}}, "caution": "Some of these results are doubtful; see the notes after them.", "density_g_per_cm3": {"mean": 2.606, "standard_error": 0.033, "cells": 6}, "youngs_modulus_gpa": {"mean": 136.133, "standard_error": 4.462, "cells": 6}, "refractive_index": {"mean": 1.727, "standard_error": 0.008, "cells": 4}, "static_dielectric_constant": {"mean": 6.137, "standard_error": 0.316, "cells": 4}, "tauc_gap_ev": {"mean": 5.288, "standard_error": 0.122, "cells": 4}, "mean_coordination": {"mean": 3.89, "standard_error": 0.023, "cells": 6}, "mean_bond_length_angstrom": {"mean": 1.68, "standard_error": 0.003, "cells": 6}, "formation_energy_ev_per_atom": {"mean": -2.012, "standard_error": 0.013, "cells": 6}, "reuss_lower_bound_on_youngs_modulus_gpa": 129.723, "neighbours": {"Al": {"N": {"number": 1.935, "median_distance_angstrom": 1.876}, "O": {"number": 2.226, "median_distance_angstrom": 1.791}}, "B": {"N": {"number": 1.962, "median_distance_angstrom": 1.457}, "O": {"number": 0.923, "median_distance_angstrom": 1.382}}, "N": {"Al": {"number": 0.373, "median_distance_angstrom": 1.876}, "B": {"number": 0.317, "median_distance_angstrom": 1.457}, "Si": {"number": 2.329, "median_distance_angstrom": 1.724}}, "O": {"Al": {"number": 0.338, "median_distance_angstrom": 1.791}, "B": {"number": 0.118, "median_distance_angstrom": 1.382}, "Si": {"number": 1.681, "median_distance_angstrom": 1.628}}, "Si": {"N": {"number": 2.083, "median_distance_angstrom": 1.724}, "O": {"number": 1.906, "median_distance_angstrom": 1.628}}}, "spectrum": {"note": "Near and below the gap it includes the defect states that so fast a quench leaves.", "photon_energy_ev": [4.3, 4.8, 5.3, 5.8, 6.3, 6.8, 7.3, 7.8, 8.3], "epsilon_2": [0.019, 0.029, 0.032, 0.144, 0.279, 0.605, 0.91, 1.299, 1.574]}, "notes_on_the_results": {"known_limit": "Over the 6 cells of amorphous Si₇₆Al₁₃B₁₁ oxynitride with 44% N, 3 of the 26 B atoms have only two neighbours. The learned potential's fast quench often leaves such atoms, so boron's coordination here, and the properties that depend on it, needn't be a real glass's.", "remarks": ["HSE06's highest filled and lowest empty levels at Γ, which may be a defect's, lie 4.18, 4.52, 5.07, 3.62 eV apart in the cells. It puts the six levels on each side of the gap 0.95 eV further apart, on average, than r²SCAN does.", "Tauc's line is fitted to the cells' mean r²SCAN spectrum of independent electrons, raised by that much, where α is 30,000 to 200,000 cm⁻¹. α first reaches 10,000 cm⁻¹ at 5.55 eV and 100,000 cm⁻¹ at 6.80 eV.", "The cells' own indices are 1.713, 1.728, 1.748, 1.720, and those cells' mean density is 2.627 g/cm³."]}, "run_times": ["melt and quench on the learned potential PET-MAD-S 1.6 (with VASP's single points, to correct its pressure), 6 runs (99 to 104 atoms): 5,018 to 7,805 s each on 4 vCPUs (AMD EPYC).", "r²SCAN+rVV10 relaxation in VASP, 6 runs (99 to 104 atoms): 174 to 353 s each on 16 vCPUs (AMD EPYC, Intel Xeon).", "r²SCAN response to a field in VASP, 4 runs (99 to 104 atoms): 686 to 1,153 s each on 16 vCPUs (AMD EPYC, Intel Xeon).", "r²SCAN+rVV10 force constants in VASP, 4 runs (99 to 104 atoms): 486 to 835 s each on 16 vCPUs (AMD EPYC).", "r²SCAN+rVV10 elastic constants in VASP, 6 runs (99 to 104 atoms): 462 to 997 s each on 16 vCPUs (AMD EPYC, Intel Xeon).", "HSE06 levels in VASP, 4 runs (99 to 104 atoms): 95 to 146 s each on 16 vCPUs (AMD EPYC).", "r²SCAN optical spectrum in VASP, 4 runs (99 to 104 atoms): 381 to 665 s each on 16 vCPUs (AMD EPYC, Intel Xeon)."]}